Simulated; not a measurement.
{"formula": "Cu2SeBr3", "space_group": "C2/m", "property": "electric field gradients and quadrupole couplings", "method": {"name": "r²SCAN+rVV10", "program": "dft", "known_error": "In our tests on 74 crystals, none a known magnet or with a U, 83 quadrupole couplings lay typically 10% from the measured ones, but small ones can be far off, and in four salts with nearly degenerate d orbitals Fe's Mössbauer splittings were mostly 1.6 to 3 times too large."}, "notes": ["The gradients are for atoms at rest. Vzz is the tensor's principal value of largest size. A coupling is the size of eQVzz/h, for the isotope's tabulated quadrupole moment Q (Stone, IAEA, INDC(NDS)-0833, 2021). A site's number counts its element's sites in the structure's order.", "The gradients are those of the magnetic state, whose order, uneven filling of the orbitals or slight distortion can give a site a gradient or an asymmetry that the structure's symmetry forbids. Where it makes a site's atoms differ, the largest is given. An NQR line leaves out the hyperfine field of that order, which would split it.", "The remaining notes are on the crystal's structure and ground state.", "r²SCAN binds monovalent Cu in halides too weakly against divalent Cu and the metal, by 0.3 to 0.5 eV for each Cu atom in our tests against measurement. So it makes the real CuCl, CuBr and CuI unstable, and halides with less Cu too stable.", "Without a U, r²SCAN+rVV10 can turn an insulating oxide or halide with moments into a metal.", "r²SCAN+rVV10 can give a metal moments that are too large, or that the real one lacks, and can choose the wrong order."], "caution": "Some of these results are doubtful; see the notes after them.", "structure": {"cell": {"a": 13.755, "b": 3.774, "c": 12.564, "beta": 102.98}, "sites": [["Cu", "4i", 0.1425, 0, 0.1148], ["Cu", "4i", 0.2236, 0, 0.4015], ["Se", "4i", 0.4154, 0, 0.9965], ["Br", "4i", 0.0726, 0, 0.2702], ["Br", "4i", 0.1629, 0, 0.5744], ["Br", "4i", 0.3184, 0, 0.1629]], "relaxed_in": "r²SCAN+rVV10", "starting_structure": "a calculated one from the Alexandria database"}, "values": {"sites": {"Cu1": {"Vzz_1e21_V_per_m2": -5.23, "asymmetry": 0.75, "Vzz_axis": "at 30° to its shortest bond (to Br)", "isotope": "63Cu", "quadrupole_coupling_size_MHz": 27.8, "highest_NQR_line_MHz": 15.2}, "Cu2": {"Vzz_1e21_V_per_m2": 5.78, "asymmetry": 0.2, "Vzz_axis": "at 81° to its shortest bond (to Br)", "isotope": "63Cu", "quadrupole_coupling_size_MHz": 30.7, "highest_NQR_line_MHz": 15.5}, "Se": {"Vzz_1e21_V_per_m2": 39.4, "asymmetry": 0.2}, "Br1": {"Vzz_1e21_V_per_m2": -19.7, "asymmetry": 0.49, "isotope": "79Br", "quadrupole_coupling_size_MHz": 147, "highest_NQR_line_MHz": 76.5}, "Br2": {"Vzz_1e21_V_per_m2": -13.3, "asymmetry": 0.22, "isotope": "79Br", "quadrupole_coupling_size_MHz": 99.1, "highest_NQR_line_MHz": 50.0}, "Br3": {"Vzz_1e21_V_per_m2": 32.1, "asymmetry": 0.69, "isotope": "79Br", "quadrupole_coupling_size_MHz": 240, "highest_NQR_line_MHz": 129}}}, "ground_state": {"method": "r²SCAN+rVV10", "program": "dft", "energy_above_hull_meV_per_atom": 90, "magnetic_order": "ferromagnetic", "kind_of_order_is_decided_in_this_method": false}, "notes_on_the_results": {"notes": ["By Löwdin's projections, Cu1's d orbitals hold 9.68 electrons, and dxy + dx²−y² − (dxz + dyz)/2 − dz² is −0.07, with z along the axis of Vzz; Cu2's d orbitals hold 9.67 electrons, and dxy + dx²−y² − (dxz + dyz)/2 − dz² is +0.08, with z along the axis of Vzz. These counts move charge from anions to cations, so they compare only between sites with like neighbours, and to about 0.03 electron. A positive imbalance makes Vzz more positive, but uneven p orbitals, which aren't counted, often outweigh it.", "At Se, Br1, Br2 and Br3, a coarser mesh of k-points may change the gradient by up to a quarter, or by 0.04 × 10²¹ V/m² where it is small.", "The remaining notes are on the crystal's structure and ground state.", "The crystal's relaxation moved far from the starting structure.", "The magnetic order is undecided, since the lowest states are too close to rank with confidence."]}, "run_times": {"this_property": ["r²SCAN+rVV10 single point with electric field gradients, 2 runs (12 atoms, spin-polarised): 84 s (324 k-points) and 1.7 min (640 k-points) on 16 vCPUs (Intel Xeon).", "r²SCAN+rVV10 single point (12 atoms, 392 k-points, spin-polarised): 2.2 min on 16 vCPUs (Intel Xeon).", "Together these used 85 vCPU-minutes."]}}